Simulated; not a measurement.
{"formula": "Cu3AsS4", "space_group": "I-42m", "property": "point defect", "of": {"defect": "interstitial S"}, "method": {"name": "HSE06 supercell at one k-point, with the atoms held where r²SCAN left them after a search in PBEsol, and corrected for its size", "program": "VASP 6.6.1, with our DFT code for the band gap and the permittivities, and pydefect 0.10.1 for the correction", "known_error": "This sort of defect wasn't checked systematically, but donors' levels deeper than 0.1 eV were 0.3 eV from measured ones on average, and anion vacancies' 0.5 eV; those tests had no host whose gap r²SCAN closes."}, "notes": ["VASP then ran HSE06 on one of the defect's structures and on the perfect cell, with the atoms held. Those are the states that were stable in r²SCAN or might become so, and the hybrid hasn't tested any other charge. The valence-band top is the perfect cell's highest level, moved by r²SCAN's step from its k-point to the true top, and the gap of 0.7 eV is HSE06's by our DFT code.", "Only its likeliest places were calculated, so a lower one may have been missed. Only the nearest neighbours are listed, so longer bonds may be left out.", "The remaining notes are on the crystal's structure and ground state.", "r²SCAN puts Cu's and Ag's filled d levels too high, so such a compound's gap is typically 0.6 to 1.1 eV too narrow, and can close."], "caution": "Some of these results are doubtful; see the notes after them.", "structure": {"cell": {"a": 5.259, "c": 10.481}, "sites": [["Cu", "2a", 0, 0, 0], ["Cu", "4d", 0, 0.5, 0.25], ["As", "2b", 0, 0, 0.5], ["S", "8i", 0.2531, 0.2531, 0.1258]], "relaxed_in": "r²SCAN", "starting_structure": "a calculated one from the Materials Cloud three-dimensional crystals database, as copied in the data set Massive Atomic Diversity"}, "values": {"host_band_gap_eV": 0.73, "stable_charges": [0], "further_charges_may_be_stable": true, "transition_levels": []}, "ground_state": {"method": "r²SCAN", "program": "our DFT code", "energy_above_hull_meV_per_atom": 22, "magnetic_order": "none"}, "notes_on_the_results": {"notes": ["Charges from 0 to −2 were calculated, in a supercell of 48 atoms whose images lie 9.8 Å apart. There, at one mean-value k-point, away from Γ, VASP relaxed nine defect structures with PBEsol, and then, with r²SCAN, the best at each charge that the defect held. A relaxation stops, often at its first step in the second functional, once it is predicted to gain under 4 meV more in the first or 8 meV in the second, and that gain is counted. One that runs out of steps may have up to 50 meV left. The size correction (after Kumagai and Oba) uses a static permittivity of 15.9 to 16.4 by axis, from our DFT code's perturbation theory with r²SCAN. That functional gives this crystal next to no gap, so the permittivity is a rough one, from a coarse k-mesh that avoids the points of high symmetry.", "The defect is neutral at every Fermi level, with no level found in the gap. No positive state was found to be stable in the gap. No negative state was found to be stable in the gap.", "Counting from the valence-band top, the study from r²SCAN's energies, in the same gap, has no level in the gap.", "At a charge of 0, it has 1 S at 1.98 Å and 2 Cu at 2.28 Å, and one S atom has moved 0.8 Å away from it.", "No run was made at a positive charge, since the search stops where PBEsol shows no level of the defect's own for more holes, so such a state isn't ruled out.", "In r²SCAN the crystal's bands meet or nearly do, so its step to the valence-band top is rough."]}, "run_times": {"this_property": ["Our DFT code, r²SCAN single point, 2 runs (8 atoms): 7 s (75 k-points) and 11 s (245 k-points) on 4 vCPUs (AMD EPYC).", "Our DFT code, r²SCAN single point with band energies, 3 runs (8 atoms, 147 k-points): from 12 s (bands at 4 k-points) to 22 s (bands at 90 k-points) on 4 vCPUs (AMD EPYC), summing to 47 s.", "Our DFT code, r²SCAN single point with band energies (8 atoms, 147 k-points, bands at 463 k-points): 17 s on 16 vCPUs (AMD EPYC).", "Our DFT code, HSE06 single point with band energies, 2 runs (8 atoms, 5×5×5 k-mesh): 54 s (bands at 3 k-points) and 58 s (bands at 4 k-points) on 16 vCPUs (AMD EPYC).", "Our DFT code, HSE06 single point (8 atoms, 5×5×5 k-mesh): 28 s on 16 vCPUs (AMD EPYC).", "Our DFT code, r²SCAN DFPT permittivity and Born charges with their ground state (8 atoms, 75 k-points): 3.4 min on 4 vCPUs (AMD EPYC).", "Our DFT code, r²SCAN DFPT Γ-point phonons with their ground state (8 atoms, 75 k-points): 24 min on 4 vCPUs (AMD EPYC).", "pydefect, finite-size charge corrections, 6 runs: 2 to 3 s each on 4 vCPUs, summing to 14 s.", "Its runs, timed or not, include those on the perfect crystal, and the semilocal search for the defect's structures."]}}